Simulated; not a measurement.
{"formula": "Rb2Pd4U6S17", "space_group": "P4/mnc", "property": "band gap", "method": {"name": "HSE06, without phonons or spin–orbit coupling", "program": "dft", "known_error": "We have no test on such magnets, and in our tests on four magnetic dioxides of actinides HSE06 missed the measured gap by 0.3 eV on average."}, "notes": ["The least direct gap is taken within one spin.", "Spin–orbit coupling, which is left out, splits a partly filled f shell, and may change this gap markedly.", "The remaining notes are on the crystal's structure and ground state.", "A partly filled 5f shell has several states in r²SCAN, and a calculation can end in one that is up to 0.1 eV per atom above the lowest, with another gap and another ranking of the magnetic orders.", "The ground state's moments on uranium are the spins alone, without the orbital moments that spin–orbit coupling brings. The real moments on uranium, and their order, may be quite different, or they may vanish.", "r²SCAN puts the filled 5f levels of uranium too high and the empty ones too low, so the real gap may be much wider than r²SCAN's.", "r²SCAN can choose the wrong magnetic order, or give one to a crystal that really has none."], "caution": "The crystal's structure or ground state is in some doubt; see the notes after the results.", "values": {"band_gap_eV": 1.69, "gap_type": "indirect", "valence_top_at": "Γ", "conduction_bottom_at": "M", "least_direct_gap_eV": 1.74, "least_direct_gap_at": "M", "band_gap_with_spin_orbit_eV": null}, "structure": {"cell": {"a": 10.39, "c": 12.869}, "sites": [["Rb", "4e", 0, 0, 0.283], ["Pd", "8h", 0.1452, 0.4307, 0], ["U", "4d", 0, 0.5, 0.25], ["U", "8h", 0.1204, 0.7584, 0], ["S", "2a", 0, 0, 0], ["S", "16i", 0.0761, 0.7079, 0.3698], ["S", "16i", 0.09, 0.2789, 0.1306]], "relaxed_in": "r²SCAN", "starting_structure": "a calculated one from the Materials Project"}, "ground_state": {"method": "r²SCAN", "program": "dft", "energy_above_hull_meV_per_atom": 0, "band_gap_eV": 0.23, "band_gap_with_spin_orbit_eV": 0.22, "magnetic_order": "ferromagnetic"}, "notes_on_the_results": {"notes": ["Both edges belong to the majority spin.", "HSE06 with spin–orbit coupling isn't set up here for magnets. The change that the coupling makes in r²SCAN would leave a gap of 1.68 eV, but what it does to this partly filled shell there needn't hold in HSE06.", "The remaining notes are on the crystal's structure and ground state.", "The ground state's band edges weren't searched for again with spin–orbit coupling, so its gap with that may be too wide."]}, "run_times": {"this_property": ["HSE06 single point with band energies, 2 runs (58 atoms, 4 k-points, bands at 1 k-point, spin-polarised): 66 to 91 min each on 32 vCPUs (Intel Xeon).", "PBEsol+U single point, with its SCF unconverged, 2 runs (58 atoms, 2 k-points, spin-polarised): 9.1 to 25 min each on 4 vCPUs (Intel Xeon).", "PBEsol+U single point (58 atoms, 2 k-points, spin-polarised): 9.9 min on 16 vCPUs (Intel Xeon).", "PBEsol+U search for the lowest filling of the orbitals, with its SCF unconverged (58 atoms, 2 k-points, spin-polarised, light settings): 10 min on 4 vCPUs (Intel Xeon).", "Together these used 89 vCPU-hours."]}}